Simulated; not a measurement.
{"formula": "NaSrFeH6", "space_group": "F-43m", "property": "orbital make-up of the electronic states", "method": {"name": "r²SCAN, with Löwdin's projections of the states", "program": "our DFT code", "known_error": "In our tests on 61 crystals, our DFT code and VASP agreed within 0.05 eV on a centre and 1 point on a share nine times in ten, but another choice of orbitals often changes a share by 10 to 60% of itself, and typically moves a centre by 0.1 eV, or by 0.3 for an early metal's d and 0.7 for a metal's p."}, "notes": ["Our DFT code projects the states on free atoms' orbitals, made orthogonal by Löwdin's method, and our own script averages over energy, so counts and shares are approximate.", "A shell's centre is the mean energy of the middle 80% of its filled states, over all its element's atoms, and its marks are the means around their 10% and 90% points. Its count includes its share of the bonds, so a formally empty shell has one too.", "Energies are from the valence-band top, and states are counted down to −12 eV. A shell may have gaps between its marks, so its centre is a mean and needn't be a level. Weight in a distant band can pull a mark far out, and the centre too.", "The shares of the highest filled and the lowest empty state are means over any states that are degenerate with them. Those within 0.3 eV can differ, since a flatter band nearby can outweigh that state.", "The rest of the states lies in shells that aren't named, such as most elements' outer s, or in no orbital, as between the atoms. Most metals' empty p shells aren't projected on, so their neighbours' counts and shares take in part of that weight.", "The empty d shell of Sr is projected on for the shares, and not for the counts.", "The d shell of Sr is wide enough to take in part of the neighbours' states, so its weight in the filled states can be too high.", "The remaining notes are on the crystal's structure and ground state.", "r²SCAN can choose the wrong magnetic order, or give one to a crystal that really has none.", "r²SCAN puts the magnetic metals Cr, Fe and Co too low in energy beside many of their compounds, so this crystal's energy above the hull may be too high."], "caution": "The crystal's structure or ground state is in some doubt; see the notes after the results.", "structure": {"cell": {"a": 7.309}, "sites": [["Na", "4a", 0, 0, 0], ["Sr", "4b", 0.5, 0.5, 0.5], ["Fe", "4c", 0.25, 0.25, 0.25], ["H", "24g", 0.0327, 0.25, 0.25]], "relaxed_in": "r²SCAN", "starting_structure": "a calculated one, made by putting other elements into a structure from the Materials Project or the Crystallography Open Database and relaxing it with the learned potential PET-OMat"}, "values": {"filled_shells": {"Fe 3d": {"electrons_per_atom": 6.9, "centre_eV": -1.45, "lower_mark_eV": -3.7, "upper_mark_eV": 0.0}, "H 1s": {"electrons_per_atom": 1.4, "centre_eV": -3.11, "lower_mark_eV": -5.5, "upper_mark_eV": -2.2}}, "shares_within_0.3_eV_of_the_valence_band_top_percent": {"Fe 3d": 94, "Sr 4d": 3, "H 1s": 1, "the rest": 3}, "shares_within_0.3_eV_of_the_conduction_band_bottom_percent": {"Fe 3d": 89, "Sr 4d": 5, "H 1s": 1, "the rest": 5}, "shares_of_the_highest_filled_state_percent": {"Fe 3d": 96, "Sr 4d": 2, "the rest": 2}, "shares_of_the_lowest_empty_state_percent": {"Fe 3d": 83, "Sr 4d": 8, "the rest": 8}}, "ground_state": {"method": "r²SCAN", "program": "our DFT code", "energy_above_hull_meV_per_atom": 29, "magnetic_order": "antiferromagnetic"}, "notes_on_the_results": {"notes": ["The remaining notes are on the crystal's structure and ground state.", "In its magnetic order, a distortion strains the crystal by up to 2.0% and shifts atoms by up to 0.04 Å, which is averaged out in the structure that is given.", "Without a U, the gap in r²SCAN of a compound with moments on an open d shell can be several times too narrow."]}, "run_times": {"this_property": ["Our DFT code, r²SCAN single point with density of states, 2 runs (18 atoms, 100 k-points, 968-point k-mesh for the density of states, spin-polarised): 11 to 36 s each on 16 vCPUs.", "Of these, the runs added for the analysis of the shells (methods run: r²SCAN) used 2.9 vCPU-minutes.", "Of these, the runs added for the analysis of the band edges (methods run: r²SCAN) used 9.6 vCPU-minutes.", "A calculation may also rest on runs that weren't added for it."]}}